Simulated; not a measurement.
{"film": "amorphous In–Ga oxide (In:Ga = 1:5)", "defect": "one added H", "method": "Plane-wave PAW DFT in VASP 6.6.1, with the potentials In_d, Ga_d_GW, Zn, O and H, at 450 eV, in a periodic amorphous cell of about 72 metal atoms, made self-consistent at the one k-point (¼, ¼, ¼). Each run begins with a rough one in PBEsol, which in a charged cell gives a BRMIX warning, as it starts from neutral atoms. Every run is a single point at a structure that r²SCAN relaxed in our DFT code, in a cell that a learned potential had quenched. A defect's structure is a minimum from a search about one site. It needn't be the lowest there, nor its charge the stable one. The cell has one defect for about 100 O, and a uniform background cancels any charge. Its O are matched to the perfect film's by the least movement, which also names any vacant site, and a distance from the defect is from the nearest of that site and its H. r²SCAN and LAK are meta-GGAs, and HSE06 is a screened hybrid. A shift is a core electron's binding energy, as XPS sees it, less its element's mean in the perfect cell. An initial-state shift has no hole, and is that of the depth of r²SCAN's 1s level, for the metals too. A shift with the hole comes from the cost in total energy of taking an electron from one atom's O 1s, In 3d, Ga 2p or Zn 2p shell and out of the cell, while the valence electrons relax, without spin, and the atoms and the other core electrons are held. That cost less the 1s level's depth is set against its mean over eight O, or two atoms of that metal, drawn at random from the perfect cell, and the difference is added to the initial-state shift. A defect's cell is aligned with the perfect one on the levels of the half of the atoms that lie furthest from the defect. The atoms described are any hydroxyl's O, the nearest metal to any H on metal and, where electrons are trapped, the nearby metal or pair of metals whose spheres gain most s electrons in r²SCAN. Beside an H, those must also match the metals that hold the electrons in our DFT code. If that leaves no O or no metal, the most changed one is added, which is that within 4 Å whose 1s level the defect moves most, up or down. In, Ga and Zn count as bonded to O within 2.65, 2.35 and 2.5 Å, and to H within 2.45, 2.2 and 2.25, and H to O within 1.3.", "film's_making": "The film is modelled by 8 cubic, periodic and stoichiometric cells of 180 atoms, with no surface and no hydrogen of their own. A learned potential cooled each from a melt, at 10 K/ps from 1,900 to 700 K, at no pressure. r²SCAN relaxed the cells to zero pressure, though a cube keeps a shear stress of about 1 GPa, and aged them: it put a vacancy (neutral, and +2) or a proton at each O, or a hydride beside each metal atom, relaxed, undid that and relaxed again, and kept any form that was over 0.04 eV lower with no O–O or metal–metal bond. A wider search can still find lower ones. A sputtered or ALD film isn't made so, and its structure may differ.", "known_errors": "An initial-state shift can have the wrong sign beside a defect: in our first 450 or so defects, r²SCAN's hole added 0.4 to 1.0 eV at a hydroxyl, and took 0.3 to 1.0 eV from a metal with trapped electrons, 0.2 ± 0.1 from a hydride's metal and 0.1 ± 0.2 from an O beside a vacancy. Beside a charged defect that was alone, with no free carriers, the shifts would be roughly 0.2 eV higher for each positive charge and lower for each negative one, which can be 100% of them, and that isn't added. The few drawn atoms leave the zero of the shifts with a hole unsure by about 0.04 eV, or 8% of a shift of 0.5 eV. In five defects' cells, a cutoff of 600 eV or four k-points moved r²SCAN's shifts by at most 0.01 eV, or 2% of their mean size. Between gases, such shifts were within about 5% of those of PySCF with all electrons, though each metal had only two or three gases. No larger cell was tried, and no second code has repeated a film.", "lab_check": "Against hydroxyls' measured O 1s shifts in eight crystalline hydroxides and oxyhydroxides, r²SCAN's were 14% (0.16 eV) off on average, mostly too small, which passes our bar of 25%. LAK's and HSE06's were 12% off. In amorphous InGaZnO₄, ZnGa₂O₄ and ZnAl₂O₄, seven separations of O 1s from a metal's line, less the same in that metal's own oxide, were 92% (0.23 eV) off in r²SCAN, which misses that bar, though the sources themselves scatter by 0.1 to 0.3 eV. The shifts of metal–metal bonds in GaSe and InSe had the right sign and were 33% too small, but are too few for a test. No shift at a vacancy or a hydride was checked.", "series": "XPS shifts: added H atoms in amorphous In–Ga oxide (In:Ga = 1:5)", "cell": {"name": "cell 2, site 98", "atoms_with_no_defect": "In12 Ga60 O108", "side_Å": 12.98, "film's_density_g/cm³": 5.5}, "charge": "+1", "hydrogen_is": "a hydroxyl", "atoms_within_4_Å_of_the_defect_or_described_below,_by_their_numbers_in_this_cell,_xyz_in_Å": "H 180: 0.00 0.00 0.00; O 77: -0.21 0.61 0.74; O 75: 0.52 -1.14 -1.26; Ga 36: 0.93 0.21 2.12; Ga 21: -0.10 0.02 -2.55; Ga 62: -1.79 1.90 0.42; Ga 67: -0.64 -2.52 -0.66; O 110: 0.61 -2.53 0.73; O 76: 2.39 -0.46 1.24; O 98: -2.71 0.24 0.28; O 120: -1.21 1.52 -2.11; Ga 26: 2.22 -1.82 -0.30; O 94: 1.34 1.44 -2.31; O 105: -0.39 3.12 -0.10; O 113: 2.46 2.27 0.25; O 72: -1.81 -1.05 -2.64; O 79: -2.46 -2.33 -0.48; Ga 66: -3.12 -0.69 -1.34; Ga 45: 0.87 3.11 1.27; Ga 42: 0.25 2.93 -1.87; O 107: 0.21 -1.01 3.34; O 169: 1.35 1.91 2.65; Ga 61: 3.21 1.18 -1.09; O 78: 3.33 -0.68 -1.35; Ga 70: 0.20 -2.70 2.50; O 134: -1.69 2.47 2.24", "about_this_form": ["A wider search in r²SCAN has since found a lower form at this site and charge."], "atoms": [{"line": "O 1s of atom 77", "is": "a hydroxyl's O", "neighbours_(and_how_many_O_each_metal_has)": "Ga at 1.83 Å (4 O), Ga at 2.07 Å (5 O); H at 0.983 Å", "from_the_defect_Å": 0.98, "in_the_perfect_film": "Ga at 1.81 Å (4 O), Ga at 1.96 Å (5 O), Ga at 1.98 Å (5 O)", "moved_from_there_Å": 0.43, "initial-state_shift_in_r²SCAN_eV": 0.38, "of_which_the_change_from_the_perfect_film_eV": 1.08, "shift_with_the_hole_eV": {"r²SCAN": 1.05, "LAK": 1.19, "HSE06": 1.06}}, {"line": "Ga 2p of atom 45", "is": "the most changed metal within 4 Å", "neighbours": "O at 1.86, 1.87, 1.89, 2.07 and 2.21 Å; nearest metal Ga at 2.72 Å", "from_the_defect_Å": 3.47, "in_the_perfect_film": "O at 1.91, 1.95, 1.95, 1.96 and 1.98 Å; nearest metal Ga at 2.74 Å", "moved_from_there_Å": 0.47, "initial-state_shift_in_r²SCAN_eV": 0.72, "of_which_the_change_from_the_perfect_film_eV": 0.58, "shift_with_the_hole_eV": {"r²SCAN": 0.69, "LAK": 0.73, "HSE06": 0.7}}], "other_atoms_within_4_Å": {"columns": "the atom (and its neighbours), its distance from the defect in Å, its initial-state shift in r²SCAN, and the change in that from the perfect film, in eV", "rows": ["O 75 (Ga3) 1.78 0.00 0.36", "Ga 36 (4 O) 2.33 0.41 0.29", "Ga 21 (5 O) 2.55 -0.01 0.13", "Ga 62 (5 O) 2.64 0.29 0.35", "Ga 67 (4 O) 2.68 0.06 0.13", "O 110 (Ga3) 2.70 -0.05 0.07", "O 76 (Ga3) 2.73 0.35 0.17", "O 98 (Ga3) 2.74 0.02 0.00", "O 120 (Ga3) 2.87 0.17 0.18", "Ga 26 (6 O) 2.89 -0.08 0.14", "O 94 (Ga4) 3.03 0.34 0.10", "O 105 (Ga3) 3.15 0.44 0.56", "O 113 (Ga3) 3.36 0.30 -0.03", "O 72 (Ga3) 3.37 -0.29 0.00", "O 79 (InGa2) 3.43 -0.20 0.12", "Ga 66 (5 O) 3.46 0.04 -0.01", "Ga 42 (5 O) 3.49 0.18 0.22", "O 107 (Ga3) 3.50 1.19 0.07", "O 169 (Ga3) 3.54 0.50 0.58", "Ga 61 (5 O) 3.59 0.13 0.05", "O 78 (InGa2) 3.66 -0.20 0.04", "Ga 70 (4 O) 3.69 0.27 0.06", "O 134 (InGa2) 3.73 -0.07 0.25"]}, "initial-state_shifts_in_r²SCAN_of_the_cell's_107_O_other_than_a_hydroxyl's": {"mean_change_from_the_perfect_film_of_the_14_within_4_Å_eV": 0.18, "greatest_eV": {"here": 1.19, "at_the_same_sites_in_the_perfect_film": 1.13}, "number_over_+0.8_eV": {"here": 3, "at_the_same_sites_in_the_perfect_film": 2}}, "rough_addition_to_the_shifts_beside_the_defect_if_it_were_alone,_with_no_background_or_free_carriers,_as_a_point_charge_in_the_film's_calculated_static_permittivity_eV": 0.22, "mean_seconds_for_one_hole_on_16_vCPUs,_with_the_last_two_starting_from_r²SCAN's_orbitals": {"the start in PBEsol": 228, "r²SCAN": 375, "LAK": 406, "HSE06": 2507}, "run_times": ["r²SCAN ground state, with core levels and field gradients, in VASP, 2 runs (180 to 181 atoms): 546 to 622 s each on 16 vCPUs (AMD EPYC, Intel Xeon).", "single points with a core hole in r²SCAN, then LAK, then HSE06, in VASP, 2 runs (181 atoms): 3,019 to 4,017 s each on 16 vCPUs (AMD EPYC, Intel Xeon).", "LAK ground state, with core levels and field gradients, in VASP (181 atoms): 1,047 s on 16 vCPUs (AMD EPYC).", "HSE06 ground state, with core levels and field gradients, in VASP (181 atoms): 3,619 s on 16 vCPUs (Intel Xeon)."]}